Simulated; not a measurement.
{"formula": "BaPdAuIn2", "space_group": "P4/nmm", "property": "surface energy and work function", "of": {"face": "(1 0 0)", "termination": "BaPdAuIn2, with BaPdAuIn2 at 2.41 Å beneath it as cut"}, "method": {"name": "r²SCAN on a slab", "program": "dft", "known_error": "In our r²SCAN tests, work functions were 0.2 eV too low on average and up to 0.7 (37 faces of 16 crystals), and five elements' mean surface energies within 21% of measurement; compounds' are untested."}, "notes": ["The surface stress is rough: in our test on one face of a metal, it went from 0.8 to 1.9 N/m with the mesh and the thickness.", "The cut breaks 11.3 Ba–In (3.69 to 3.75 Å), 7.5 Ba–Au (3.68 Å), 3.8 Au–In (2.84 Å), 3.8 Ba–Pd (3.56 Å), 3.8 In–In (3.41 Å) and 3.8 Pd–In (2.69 Å) bonds per nm², for the two new faces together.", "The slab is bare and stoichiometric. A learned potential (PET-OMat) chose its cut and starting positions, from which r²SCAN relaxed it, with its middle held. A reconstruction may have been missed, and no other thickness was tried.", "The values leave out spin–orbit coupling."], "values": {"surface_energy_J_per_m2": 0.75, "work_function_eV": 3.5, "tensile_surface_stress_averaged_over_directions_N_per_m": 0.5, "outer_atoms_move_out_from_slab_middle_A": {"Ba": -0.11, "Pd": -0.28, "Au": -0.23, "In": {"least": 0.02, "greatest": 0.22}}}, "structure": {"origin_choice": 2, "cell": {"a": 4.823, "c": 10.995}, "sites": [["Ba", "2c", 0.25, 0.25, 0.2385], ["Pd", "2a", 0.75, 0.25, 0], ["Au", "2c", 0.25, 0.25, 0.6369], ["In", "2b", 0.75, 0.25, 0.5], ["In", "2c", 0.25, 0.25, 0.8909]], "relaxed_in": "r²SCAN", "starting_structure": "a calculated one from the Open Quantum Materials Database", "slab": {"atoms": 30, "thickness_A": 14.5, "surface_cell": {"a": 4.82, "b": 10.99, "gamma": 90.0}}}, "ground_state": {"method": "r²SCAN", "program": "dft", "energy_above_hull_meV_per_atom": 2, "magnetic_order": "none"}, "run_times": {"this_property": ["The learned potential PET-OMat, first guess at the structure, which DFT may not use (10 atoms): 14 s on 4 vCPUs (AMD EPYC).", "The learned potential PET-OMat, screening and relaxations of candidate slabs, 4 runs (at most 112 atoms): from 32 s (1 face) to 4.8 min (13 faces) on 16 vCPUs, summing to 7.3 min.", "r²SCAN relaxation in a fixed cell, 5 runs (cell with vacuum): from 17 s (10 atoms, 64 k-points, 4 steps) to 57 s (30 atoms, 24 k-points, 4 steps) on 16 vCPUs (AMD EPYC), summing to 3.4 min.", "r²SCAN single point, 8 runs: from 15 s (10 atoms, 864 k-points) to 60 s (30 atoms, 60 k-points, cell with vacuum) on 16 vCPUs (AMD EPYC), summing to 4.3 min.", "r²SCAN single point (10 atoms, 144 k-points, cell with vacuum): 25 s on 4 vCPUs (Intel Xeon).", "Together these used 4.0 vCPU-hours.", "These runs were for 5 cuts of its faces together."]}}